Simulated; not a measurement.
{"formula": "ScHfN2", "space_group": "P6_3/mmc", "property": "plasma frequency and Fermi velocity", "method": {"name": "r²SCAN", "program": "The DFT code and BoltzTraP2 26.3.1", "known_error": "In our tests on 28 metals, its plasma frequencies missed the measured ones by 13% in the median and were mostly too high, most of all in the magnets Fe and FeSn, at 1.7 and 2.6 times the measured."}, "notes": ["BoltzTraP2 interpolated the bands from 2700 irreducible k-points. The sums over the Fermi surface are at 300 K, without spin–orbit coupling. The plasma frequency is Drude's, unscreened. All electrons are taken to have one mean free path λ, which isn't calculated. Correlations that make electrons heavier are left out."], "values": {"plasma_frequency_eV": 4.85, "rms_fermi_velocity_1e5_m_per_s": 6.24, "resistivity_times_mean_free_path_1e-16_ohm_m2": 13.4, "lowest_plasma_frequency_eV": 4.19, "highest_plasma_frequency_eV": 5.97, "resistivity_times_mean_free_path_along_best_axis_1e-16_ohm_m2": 9.22, "resistivity_times_mean_free_path_along_worst_axis_1e-16_ohm_m2": 17.4}, "structure": {"cell": {"a": 3.174, "c": 10.605}, "sites": [["Sc", "2c", "1/3", "2/3", 0.25], ["Hf", "2a", 0, 0, 0], ["N", "4f", "1/3", "2/3", 0.6184]], "relaxed_in": "r²SCAN", "starting_structure": "a calculated one from the Alexandria database"}, "ground_state": {"method": "r²SCAN", "program": "dft", "energy_above_hull_meV_per_atom": 81, "magnetic_order": "none"}, "notes_on_the_results": {"notes": ["The plasma frequency is 4.19 eV in the ab plane and 5.97 along c, with a root mean square of 4.85. On their own k-mesh, these sums have 0.27 states per eV and atom at the Fermi level.", "The resistivity times λ is 17.4 × 10⁻¹⁶ Ω m² in the ab plane and 9.22 along c, with a harmonic mean of 13.4.", "The remaining notes are on the crystal's structure and ground state.", "The crystal lies 81 meV per atom above another structure of this formula, one from Alexandria in space group R-3m."]}, "run_times": {"this_property": ["r²SCAN single point with band energies, 2 runs (8 atoms, 576 k-points): 13 s (bands at 81 k-points) and 22 s (bands at 192 k-points) on 4 vCPUs (AMD EPYC).", "r²SCAN single point with band energies, 8 runs (8 atoms, 576 k-points): from 8 s (bands at 425 k-points) to 18 s (bands at 1,350 k-points) on 16 vCPUs (AMD EPYC), summing to 88 s.", "BoltzTraP2, band interpolation and Boltzmann transport, 5 runs (8 atoms, 3 bands): from 5 s (81 irreducible k-points) to 70 s (2,700 irreducible k-points) on 4 vCPUs (AMD EPYC), summing to 1.7 min.", "Together these used 33 vCPU-minutes."]}}